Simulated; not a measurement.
{"step": "SiHCl2* → SiHCl* + Cl*", "face": "NiSi(111)", "about": "Part of a network of reactions for the thermal atomic layer deposition of NiSi on itself. The slab was cut from the crystal at rev-vdW-DF2's lattice (a = 5.156, b = 3.364, c = 5.600 Å), and is 8.2 Å thick, with its lowest 57% of atoms held and Ni and Si outermost. In rev-vdW-DF2 it had the lowest surface energy, by only 1 to 3%, of 39 endings of 9 low-index faces that aren't polar, each in its smallest cell, at chemical potentials midway between those of the film's equilibria with its two neighbouring solids. In rev-vdW-DF2's tests of this slab with Cl, CO and an adatom, a finer k-mesh than the energies' moved an energy of adsorption by up to 0.01 eV (0.8%), a wider cell (where the site was the same) by 0.009 eV (0.7%), and more held layers by 0.03 eV (2.3%), where the percentages are of those energies' mean size.", "method": "Plane-wave PAW DFT in our DFT code. rev-vdW-DF2 made the structures and vibrations, from starts that learned potentials proposed, and r²SCAN+rVV10, optB88-vdW and RPBE are single points on those structures. optB88-vdW is close kin to rev-vdW-DF2, so their agreement shows little, and RPBE has no dispersion, so it binds large fragments too weakly. A star marks what is adsorbed. Each fragment is alone in its cell on a clean face, where a film that grows is crowded and rough. Energies are electronic, with no zero-point energy unless they say so. The slab is Ni42Si48, with its lowest 51 atoms held, in a cell of 1.16 nm² by 25 Å, with a dipole correction. Its k-mesh is 2×2 shifted for structures and 3×3 shifted for energies, which are extrapolated from a Gaussian smearing of 0.2 eV. Each energy had a search for lower electronic states. rev-vdW-DF2's also tested for a magnet, and the other methods have spin only where it found one. Wavenumbers are with the slab held still, so by the reduced mass the stretch of a bond to one of its atoms is too low, by up to about half where that atom is much the lighter. Reactants and products are each at their lowest found, and apart, from runs that aren't among those timed here. Atoms count as bonded within 1.22 times the sum of their covalent radii plus 0.1 Å, and hollows of different stacking aren't told apart.", "search": "The learned potential PET-MAD began 18 scans and 40 guesses with the bonds half made, and refined the lowest, which it also tried at 24 other places. Another learned potential climbed from 32 copies of the lowest tops. DFT tried 4 of the lowest paths, and a lower one may exist. Moves between sites and conformers are taken to be faster than the step. One calculator jumped between all these structures, which is the likely cause of any warning on its trajectory's energy.", "known_errors": ["Against 15 barriers of small molecules on Ru, Rh, Ir and NiAl, derived from measurements (three are those of functionals that match molecular beams, one of them RPBE), the mean absolute error was 0.41 eV (46% of the mean size) in rev-vdW-DF2, 0.50 (55%) in r²SCAN+rVV10, 0.35 (39%) in optB88-vdW and 0.16 (18%) in RPBE. On average rev-vdW-DF2 put the 7 from the gas 0.56 eV (77%) too low, the 5 splittings on the surface 0.29 eV (31%) too low and the 3 recombinations 0.28 eV (22%) too high. In rev-vdW-DF2, 29 differences between them of over 0.2 eV (0.87 on average) were 58% off, and 86% had the right sign. So rev-vdW-DF2 missed our pass mark (0.2 eV and 25%, with differences under 50% off and 85% right in sign). RPBE met it. Trends between faces are barely tested. No measured case had a halogen, a precursor or a large ligand, or was on Mo or a silicide.", "A random 162 steps were searched again on PET-MAD alone, about three times as hard and from another seed. In rev-vdW-DF2 its top was over 0.1 eV lower (about 14% of a typical barrier) in 24, and that much higher in 11. Only 10 of the lower ones were converged saddles that lead to the products, and those were at most 0.5 eV lower.", "As a test of the program alone, VASP made r²SCAN+rVV10 single points on the same structures for 1099 steps of smaller fragments without spin. Its barriers differed from our DFT code's by a mean 0.004 eV (0.6% of their mean size), and by at most 0.03."], "outcome": "The top is a saddle that was converged on DFT's forces, with a negative curvature along its mode. DFT relaxations from its two sides gave the structures before and after it. Those could stop at 0.05 eV/Å, so either may be a shelf and no true minimum.", "top_above_the_reactants_eV": {"rev-vdW-DF2": 0.27, "r²SCAN+rVV10": 0.27, "optB88-vdW": 0.35, "RPBE": 0.44, "range": "0.17 eV, 51% of their mean size (0.08 eV without RPBE)"}, "reaction_energy_eV": {"rev-vdW-DF2": -0.56, "r²SCAN+rVV10": -0.65, "optB88-vdW": -0.51, "RPBE": -0.53, "range": "0.14 eV, 25% of their mean size (0.14 eV without RPBE)", "signs": "agree"}, "rates": {"about": "By transition-state theory, at kT/h over the highest in free energy of the top and the two sides, with no tunnelling, diffusion or count of equivalent paths. Where two fragments meet, a constant is per site, and is to be multiplied by both coverages. The adsorbate's atoms vibrate harmonically on a rigid slab, with imaginary modes and those under 50 cm⁻¹ raised to that, which understates the entropy of what is loosely bound.", "°C": [200, 300, 400], "forward": {"rev-vdW-DF2_zero_point_change_to_the_top_eV": -0.03, "rev-vdW-DF2_prefactor_over_the_top_at_300_°C_per_s": "3.7e+12", "log10_rate_constant_per_s": {"rev-vdW-DF2": [9.9, 10.4, 10.8], "r²SCAN+rVV10": [10.0, 10.4, 10.8], "optB88-vdW": [9.2, 9.8, 10.2], "RPBE": [8.2, 9.0, 9.6], "range": [1.8, 1.4, 1.2], "range_without_RPBE": [0.8, 0.6, 0.6]}}, "backward": {"rev-vdW-DF2_zero_point_change_to_the_top_eV": -0.01, "rev-vdW-DF2_prefactor_over_the_top_at_300_°C_per_s": "5.1e+12", "log10_rate_constant_per_s": {"rev-vdW-DF2": [3.9, 5.5, 6.6], "r²SCAN+rVV10": [3.0, 4.7, 5.9], "optB88-vdW": [3.7, 5.3, 6.4], "RPBE": [2.5, 4.3, 5.6], "range": [1.4, 1.2, 1.0], "range_without_RPBE": [0.9, 0.8, 0.7]}}}, "in_rev-vdW-DF2": {"apart": {"SiHCl2*": "Si to 1 Si", "Cl*": "Cl to 1 Si", "SiHCl*": "Si to 2 Si"}, "along_the_path": {"before": {"eV_against_the_top_on_the_structures_mesh": -0.14, "parting_Si2–Cl4_Å": 2.31, "bonded": "Si to 1 Ni and 1 Si; Cl to 1 Si"}, "top": {"eV_against_the_top_on_the_structures_mesh": 0.0, "parting_Si2–Cl4_Å": 2.9, "bonded": "Si to 1 Ni; Cl to 1 Si"}, "after": {"eV_against_the_top_on_the_structures_mesh": -0.52, "parting_Si2–Cl4_Å": 4.05, "bonded": "Si to 1 Ni and 2 Si; Cl to 1 Si"}}, "at_the_top": {"bonds_to_the_slab_Å": {"Si2–Ni(s)": [2.13], "Cl4–Si(s)": [2.17]}, "own_bonds_Å": {"Cl1–Si2": 2.06, "Si2–H3": 1.5}, "bader_charge_e": -0.37, "bader_charges_e": {"Cl1": -0.73, "Si2": 1.7, "H3": -0.62, "Cl4": -0.71}, "work_function_eV": {"clean": 4.92, "with_it": 4.95}, "d_band_centre_of_the_bonded_atoms_when_clean_eV": -2.02, "largest_move_of_a_slab_atom_Å": 0.1, "wavenumbers_cm-1": "88i 33 56 75 99 128 279 308 497 534 776 2107", "structure_Å": "Cl1 0.00 0.00 3.30; Si2 0.86 1.23 1.88; H3 1.95 1.92 2.63; Cl4 -0.65 3.70 2.13; Ni(s) 0.46 1.25 -0.22; Si(s) -0.16 3.52 0.03"}}, "run_times": ["a search for a fragment's poses with the learned potential PET-MAD (94 atoms): 469 s on 16 vCPUs (AMD EPYC).", "a search for a step's saddles with the learned potential PET-MAD (94 atoms): 739 s on 16 vCPUs (AMD EPYC).", "rev-vdW-DF2 search for a saddle and its ends in our DFT code, with the learned potential PET-MAD choosing the steps, 2 runs (94 atoms): 417 to 840 s each on 16 vCPUs (AMD EPYC).", "rev-vdW-DF2 relaxation of a slab in our DFT code (90 atoms): 40 s on 16 vCPUs (AMD EPYC).", "rev-vdW-DF2 single point on a slab in our DFT code, with a search for lower electronic states, 3 runs (90 to 94 atoms): 27 to 514 s each on 16 vCPUs (AMD EPYC).", "r²SCAN+rVV10 single point on a slab in our DFT code, with a search for lower electronic states, 2 runs (90 to 94 atoms): 126 to 182 s each on 16 vCPUs (AMD EPYC).", "optB88-vdW single point on a slab in our DFT code, with a search for lower electronic states, 2 runs (90 to 94 atoms): 44 to 80 s each on 16 vCPUs (AMD EPYC).", "RPBE single point on a slab in our DFT code, with a search for lower electronic states, 2 runs (90 to 94 atoms): 29 to 50 s each on 16 vCPUs (AMD EPYC).", "searches for saddles and their ends with a learned potential, and not DFT (94 atoms): 23 s on one shared H100.", "rev-vdW-DF2 force constants of an adsorbate by finite differences in our DFT code (94 atoms): 488 s on 16 vCPUs (AMD EPYC)."]}